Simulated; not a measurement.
{"formula": "C2H6N4O4PRb", "space_group": "Fdd2", "property": "second-order optical susceptibility", "method": {"name": "r²SCAN perturbation theory to third order, for the electrons at low frequency with the ions held, on the structure from r²SCAN+rVV10", "program": "The DFT code, with our own scripts for the figures over directions", "known_error": "In our tests on 17 crystals with gaps over 1.5 eV in r²SCAN, a main entry was typically 15% from the one measured with infrared light and at worst 3 times it, in NaNO₂, and small entries were far rougher."}, "notes": ["The response has local fields but no excitons, and keeps r²SCAN's own gap, which is about 6.0 eV on its k-mesh, though a mesh can miss the band edges.", "d is half of χ⁽²⁾, in Voigt's notation with x, y and z along a, b and c. Symmetry, and Kleinman's at low frequency, gives the entries that aren't listed, and all change sign in the inverted crystal.", "A powder's d is Kurtz and Perry's root mean square over orientations, which ignores phase matching. The largest d is a size, without its sign.", "Miller's ratio is the powder's d over the cube of the mean linear susceptibility.", "The groups that contain hydrogen are held in one orientation here. In a real crystal such groups often turn or are disordered, which can average their share of the effect away.", "The remaining notes are on the crystal's structure and ground state.", "The gap in r²SCAN+rVV10 is typically 20 to 30% too narrow, by our tests."], "values": {"powder_d_pm_per_V": 0.82, "largest_d_with_pump_and_harmonic_polarised_alike_pm_per_V": 1.23, "light_polarised_for_that_d": "at θ = 55° from z and φ = 90° from x", "d_pm_per_V": {"d32": -1.07, "d31": 0.84, "d33": 0.04}, "refractive_indices_for_light_polarised": {"along a": 1.591, "along b": 1.657, "along c": 1.537}, "miller_ratio_pm_per_V": 0.22}, "structure": {"cell": {"a": 10.609, "b": 12.538, "c": 11.061}, "sites": [["Rb", "8a", 0, 0, -0.0008], ["C", "16b", 0.0845, 0.1375, 0.7157], ["P", "8a", 0, 0, 0.3196], ["O", "16b", 0.0129, 0.3608, 0.2801], ["O", "16b", 0.0295, 0.1008, 0.253], ["N", "16b", 0.0984, 0.2978, 0.9512], ["N", "16b", 0.1247, 0.229, 0.6607], ["H", "16b", 0.0312, 0.2929, 0.8866], ["H", "16b", 0.0715, 0.2941, 0.6839], ["H", "16b", 0.1113, 0.4792, 0.2317]], "relaxed_in": "r²SCAN+rVV10", "starting_structure": "a calculated one from the Materials Project"}, "ground_state": {"method": "r²SCAN+rVV10", "program": "dft", "energy_above_hull_meV_per_atom": 21, "magnetic_order": "none"}, "run_times": {"this_property": ["r²SCAN DFPT Raman tensors and χ⁽²⁾ with their ground state (36 atoms, 2×2×2 k-mesh, 3×3×3 k-mesh for the density and further k-points of its own for the field's response): 50 s on 16 vCPUs (AMD EPYC)."]}}